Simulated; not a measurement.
{"material": "amorphous Ge₁₉Te₄₇Se₃₄", "nominal_atomic_percent": {"Ge": 19.0, "Se": 34.0, "Te": 47.0}, "how_its_cells_were_made": "A learned potential (a NEP) cooled 6 melts of about 100 atoms (starting temperature 1200 K) at 0.7 K/ps, under 0.3 GPa, and another, PET-MAD, annealed them. VASP, in r²SCAN+rVV10 without spin, then relaxed each glass's atoms and volume at 0 K. The melts were cooled under a load, which was chosen to bring six trial glasses near their measured densities. So fast a quench leaves more disorder than a real glass has, and the composition may really crystallise or unmix.", "cell": "Number 1 of 6. One cell's values scatter about the glass's.", "atoms_in_the_cell": {"Ge": 19, "Se": 34, "Te": 47}, "structure": {"method": "A learned potential's quench, last relaxed in r²SCAN+rVV10 by our DFT code.", "cubic_cell_side_angstrom": 14.949, "positions_angstrom": {"Ge": [[3.85, 7.25, 6.94], [1.71, 9.43, 6.63], [9.0, 3.2, 6.17], [6.59, 11.22, 9.75], [6.43, 2.3, 13.21], [8.66, 14.94, 4.69], [1.77, 2.88, 2.33], [0.9, 0.76, 10.57], [3.22, 1.28, 4.76], [14.25, 5.19, 2.85], [12.9, 3.95, 14.92], [6.62, 5.48, 5.65], [9.58, 4.79, 13.6], [3.58, 1.48, 12.04], [5.19, 13.59, 2.9], [8.58, 11.69, 3.17], [3.77, 11.76, 8.83], [10.97, 14.12, 2.09], [12.22, 1.56, 9.48]], "Se": [[5.54, 7.61, 8.61], [2.22, 2.76, 10.56], [7.65, 1.03, 14.8], [1.7, 7.43, 7.94], [1.49, 5.19, 1.89], [10.97, 14.56, 8.99], [9.04, 13.04, 1.26], [5.77, 0.85, 11.4], [4.54, 1.95, 6.7], [9.07, 12.71, 5.28], [6.63, 0.48, 3.5], [1.59, 11.39, 8.01], [12.38, 14.85, 0.32], [5.69, 11.18, 7.53], [10.71, 3.28, 9.83], [2.19, 14.47, 12.15], [0.03, 3.41, 13.84], [13.01, 3.24, 2.22], [12.59, 6.27, 14.72], [4.54, 11.02, 10.98], [4.17, 2.84, 13.9], [8.6, 0.96, 6.88], [4.25, 5.19, 5.82], [13.92, 2.11, 7.89], [10.46, 1.01, 3.5], [14.28, 9.62, 10.34], [7.67, 4.12, 12.32], [7.5, 3.68, 4.36], [11.12, 2.96, 13.69], [3.76, 14.14, 9.06], [4.05, 2.4, 2.77], [0.07, 9.78, 5.0], [7.69, 13.31, 9.84], [3.74, 9.12, 5.47]], "Te": [[1.76, 11.01, 2.38], [11.68, 8.67, 8.8], [5.45, 14.6, 7.19], [6.06, 11.14, 2.85], [14.45, 14.39, 1.83], [0.72, 2.16, 4.6], [9.15, 5.8, 1.02], [13.74, 7.78, 12.06], [4.68, 6.0, 10.37], [10.43, 6.19, 5.47], [12.96, 10.99, 6.77], [12.98, 7.57, 5.37], [8.31, 9.4, 10.37], [1.04, 1.47, 0.18], [12.85, 7.29, 2.31], [6.33, 3.25, 9.14], [10.01, 9.49, 3.21], [5.03, 6.4, 14.58], [6.63, 4.79, 1.26], [1.65, 8.5, 1.26], [7.96, 9.86, 14.66], [6.78, 7.86, 4.59], [8.01, 5.0, 7.92], [4.14, 14.22, 0.54], [10.78, 11.24, 8.67], [13.48, 0.8, 11.67], [11.48, 3.62, 5.68], [11.62, 11.45, 12.99], [0.52, 0.07, 8.06], [12.48, 12.94, 10.4], [13.27, 13.52, 5.61], [14.63, 5.3, 5.41], [8.91, 9.06, 5.86], [3.23, 11.71, 0.05], [2.97, 13.62, 4.35], [12.39, 5.31, 10.64], [1.01, 6.15, 11.82], [4.28, 7.87, 1.85], [10.14, 6.51, 11.64], [14.19, 12.03, 13.71], [12.72, 12.4, 3.16], [7.07, 8.23, 12.64], [3.11, 7.91, 11.89], [8.42, 12.68, 12.25], [10.65, 9.42, 0.06], [1.06, 10.58, 12.07], [9.34, 0.19, 13.09]]}}, "density": {"method": "The volume that VASP's r²SCAN+rVV10 gave after the learned potential's quench.", "known_error": "It was about 4% under the measured density in 32 chalcogenide glasses and films.", "g_per_cm3": 5.0}, "thermal_conductivity": {"method": "Calculated by the harmonic theory of Allen and Feldman, in r²SCAN+rVV10 without spin, by our plane-wave PAW DFT code. That relaxed the cell's atoms again at its volume, to 0.003 eV/Å, and found its force constants by perturbation theory, at 300 eV and Γ. They were interpolated to 4×4×4 wavevectors, with the long-ranged forces of the Born charges. A mode's diffusivity sums its couplings to the others by the heat flux, and we gave that sum's delta function a Gaussian's standard deviation of 0.31 meV, which is four spacings of the lower half of the modes. The modes have Bose–Einstein statistics, and the structure is frozen at every temperature. Anharmonicity, the long free paths of sound waves, any electrons' heat and a film's interfaces are left out.", "known_error": "It usually reads low, and it failed its check on changes. For about 35 chalcogenide glasses and films at room temperature, it gave a median of about 0.75 of the measured value, and 0.6 to 1.15 for eight in ten. Most bulk selenides read about 0.7, as did Ge₂Sb₂Te₅, the best-measured film, while one laboratory's films and two Te-rich glasses mostly read high. It followed the changes among bulk Ge–Ga–Se glasses, but among like tellurides it did worse than assuming none. Other temperatures are unchecked, and many such glasses soften or crystallise below 600 K.", "at_300_k_w_per_m_k": 0.122, "along_x_y_and_z_at_300_k_w_per_m_k": [0.137, 0.131, 0.0982], "by_temperature_w_per_m_k": {"100 K": 0.115, "150 K": 0.119, "200 K": 0.121, "250 K": 0.121, "300 K": 0.122, "400 K": 0.122, "500 K": 0.123, "600 K": 0.123}}, "dielectric_response": {"method": "Perturbation theory in r²SCAN+rVV10 by our DFT code, on one shifted k-point, with the ions' part from the harmonic modes at Γ. One soft mode can dominate that part in a cell.", "known_error": "These weren't checked against measurements, and defect levels in a quenched cell's gap can inflate them. In 99 chalcogenide cells the electronic constant was a median 6% above that of a method in VASP, and the static one 9%. In this cell, the program warned that the k-points may be too few for this response.", "electronic_dielectric_constant": 11.5, "static_dielectric_constant": 21.7, "mean_born_charges_e": {"Ge": 2.46, "Se": -1.35, "Te": -0.02}}, "run_times": ["r²SCAN+rVV10 relaxation, perturbation theory with a field and Allen–Feldman sums in our DFT code (100 atoms): 2,797 s on 16 vCPUs (AMD EPYC)."]}